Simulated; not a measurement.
{"formula": "Ag5Au6Zn", "space_group": "Cmmm", "property": "optical response and colour of a metal", "method": {"name": "r²SCAN", "program": "dft", "known_error": "In our tests on 21 metals, its reflectance near 633 nm missed the measured one by 4 percentage points in the median, but by 19 to 28 in copper, TiN and AuAl₂, and in an earlier test by 38 in VN."}, "notes": ["The spectrum is that of independent particles, without local fields or spin–orbit coupling. The free electrons' damping isn't calculated, but taken as 0.1 eV. The transitions between bands are smeared by 0.1 eV, and their lifetimes, which would smooth peaks and dips, are left out.", "A reflectance is a flat surface's at normal incidence, and the colour is that of its mirror reflection in daylight. They and ε are means over polarisations. The film is free-standing and has that mean ε, and the sunlight is AM1.5G. The sphere is far smaller than the wavelength, and a value for a range is a mean over photon energy. The dip is the lowest clear local minimum from 390 to 750 nm, and its place is only rough.", "r²SCAN puts the filled d bands of Ag and Au too high, so any transitions from them begin too low, in a true metal by some tenths of an eV.", "The lowest plasmon is taken as the first energy at which ε₁ rises through zero with an ε₂ under 2, or under 5 if that zero is sharp."], "values": {"unscreened_plasma_energy_of_free_electrons_eV": 8.06, "least_unscreened_plasma_energy_over_polarisations_eV": 7.84, "polarisation_of_plasmon_and_onset": "none, as they are those of the mean ε", "lowest_plasmon_eV": null, "interband_onset_eV": null, "reflectance_percent": {"450 nm": 43, "550 nm": 85, "633 nm": 91, "650 nm": 92}, "permittivity_at_633_nm": {"ε1": -16, "ε2": 3.2}, "dip_in_reflectance": {"wavelength_nm": 440, "reflectance_percent": 43}, "interband_ε2": {"0.5 eV": 45, "0.75 eV": 14, "1 eV": 10, "1.25 eV": 8.8, "1.5 eV": 4.9, "2 eV": 2.2, "3 eV": 7.0, "5 eV": 4.4}, "plasmonic_quality_−ε1/ε2_at_633_nm": 5.0, "colour_CIELAB": {"L*": 93, "a*": -4, "b*": 32, "C*": 32}, "sunlight_absorbed_by_an_opaque_piece_percent": 16, "daylight_through_a_10_nm_film_percent": 57, "width_of_hyperbolic_range_eV": 0.0, "absorption_of_a_small_sphere_in_water_um2_per_um3": {"400 to 700 nm": 33, "700 to 1350 nm": 1.0}, "mean_interband_ε2_from_800_to_2500_nm": 13}, "structure": {"cell": {"a": 4.065, "b": 12.314, "c": 8.196}, "sites": [["Ag", "2a", 0, 0, 0], ["Ag", "4i", 0, 0.3337, 0], ["Ag", "4j", 0, 0.3343, 0.5], ["Au", "4l", 0, 0.5, 0.2593], ["Au", "8n", 0, 0.1649, 0.2531], ["Zn", "2d", 0, 0, 0.5]], "relaxed_in": "r²SCAN", "starting_structure": "a calculated one from the Alexandria database"}, "ground_state": {"method": "r²SCAN", "program": "dft", "energy_above_hull_meV_per_atom": 12, "magnetic_order": "none"}, "notes_on_the_results": {"notes": ["The free electrons' plasma energy is 8.06 eV (8.3 along a, 8.1 along b and 7.8 along c). The mean ε₁ first rises through zero at 6.08 eV, but with an ε₂ of 3.3 that is too damped to count as a plasmon. With such a loss a zero counts only if its width is under a fifth of its energy, and this one's width is more than that energy. The mean ε has no plasmon up to 23 eV.", "Up to 8 eV, the mean ε₂ of the transitions between bands has a local peak of 7.0 at 3.0 eV. It is already over 1 at 0.3 eV, the lowest energy that is looked at, so no onset is given.", "At 633 nm, depending on the polarisation, it reflects 93% along a, 92% along b and 89% along c, a contrast of 4 points.", "Between 0.5 and 5 eV, a small sphere of it in water absorbs with its most prominent peak at 2.55 eV, where its cross-section for each volume is 74 μm² per μm³ and ε is −4.0 + 3.5i for the polarisation that absorbs most. The sphere's plasmon needs ε₁ near −3.5 and a small ε₂.", "From 5.92 eV to 6.17 eV, ε₁ is negative for one polarisation and positive for another. But to count as hyperbolic it has to be larger in size than ε₂ in both, and no such range is 0.05 eV wide. Within that stretch it comes nearest at 6.05 eV, where ε is −0.11 + 3.3i along a, −0.12 + 3.2i along b and 0.13 + 3.5i along c.", "The remaining notes are on the crystal's structure and ground state.", "The crystal's relaxation began in space group P2/m with 12 atoms in the primitive cell, and ended within 0.03 Å of the higher symmetry of space group Cmmm."]}, "run_times": {"this_property": ["r²SCAN single point with independent-particle optics (12 atoms, 288 k-points, 144-point k-mesh for the optics, 175 bands, k·p interpolation between the k-points): 3.0 min on 4 vCPUs (AMD EPYC)."]}}